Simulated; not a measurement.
{"formula": "YNi3Si3", "space_group": "I4/mmm", "property": "electric field gradients and quadrupole couplings", "method": {"name": "r²SCAN", "program": "dft", "known_error": "In our tests on 74 crystals, 83 quadrupole couplings of various elements lay typically 10% from the measured ones, and within 25% four times in five, though small ones can be far off."}, "caution": "Some of these results are doubtful; see the notes after them.", "values": {"sites": null}, "structure": {"cell": {"a": 3.946, "c": 24.386}, "sites": [["Y", "4e", 0, 0, 0.1531], ["Ni", "4e", 0, 0, 0.2983], ["Ni", "8g", 0, 0.5, 0.0529], ["Si", "2a", 0, 0, 0], ["Si", "2b", 0, 0, 0.5], ["Si", "4d", 0, 0.5, 0.25], ["Si", "4e", 0, 0, 0.3918]], "relaxed_in": "r²SCAN", "starting_structure": "a calculated one, made by putting other elements into a structure from the Materials Project or the Crystallography Open Database and relaxing it with the learned potential PET-OMat"}, "ground_state": {"method": "r²SCAN", "program": "dft", "energy_above_hull_meV_per_atom": 3, "magnetic_order": "none"}, "notes_on_the_results": {"notes": ["The gradients are for atoms at rest. Vzz is the tensor's principal value of largest size, in 10²¹ V/m², and η its asymmetry. C_Q is the size of eQVzz/h, for ⁶¹Ni, which has spin 3/2 and Q = +162 mb (Stone, IAEA, INDC(NDS)-0833, 2021). A site's number counts its element's sites in the structure's order. None is given as a value, since a gradient at Ni didn't settle.", "The gradient at Ni1 didn't settle, since its Vzz of about +0.10 changes by 0.18 on a coarser mesh of k-points.", "At Ni2, Vzz = +0.93 at right angles to c and η = 0.62, so ⁶¹Ni has C_Q = 3.64 MHz and its NQR line at 1.93 MHz. A coarser mesh of k-points changes it by 6%.", "By Löwdin's projections, Ni2's d orbitals hold 8.91 electrons, and dxy + dx²−y² − (dxz + dyz)/2 − dz² is −0.05, with z along the axis of Vzz. These counts move charge from anions to cations, so they compare only between sites with like neighbours, and to about 0.03 electron. A positive imbalance makes Vzz more positive, but uneven p orbitals, which aren't counted, often outweigh it.", "Vzz at other sites: Y +3.67, Si1 −1.56, Si2 +0.63, Si3 −3.23, Si4 +0.54.", "At another element's site that isn't called unsure, a coarser mesh of k-points may change the gradient by up to a quarter, or by 0.04 × 10²¹ V/m² where it is small.", "The remaining notes are on the crystal's structure and ground state.", "By learned potentials' estimate, a mixture with YNi₆Si₆ (from OQMD, space group P-4b2), which is large and not calculated here, lies about 6 meV per atom below the lowest calculated mixture of competing phases. That is too little for an estimate to count, so the energy above the hull may be too low. The estimate rests on a structure that a learned potential relaxed, and DFT didn't."]}, "run_times": {"this_property": ["r²SCAN single point with electric field gradients (14 atoms, 1,024 k-points): 14 s on 16 vCPUs (AMD EPYC).", "r²SCAN single point with electric field gradients (14 atoms, 484 k-points): 29 s on 4 vCPUs (AMD EPYC).", "r²SCAN single point (14 atoms, 484 k-points): 36 s on 4 vCPUs (AMD EPYC).", "Together these used 8.1 vCPU-minutes."]}}